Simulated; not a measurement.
{"formula": "Ba2SnSe2S2", "space_group": "P2_1/m", "property": "electronic permittivity and Born charges", "method": {"name": "HSE06 perturbation theory, with the ions held, on the structure from r²SCAN+rVV10", "program": "dft", "known_error": "In our tests of HSE06 on 19 crystals without moments, the electronic permittivity was typically 2% from the measured one, and at worst 35% too low."}, "notes": ["The indices and the reflectance, at normal incidence, hold well below the gap and above the vibrations, and the polarisability is by Clausius and Mossotti's relation. A single permittivity is a mean over directions, and the single index and the reflectance follow from the mean electronic permittivity. The principal indices are listed lowest first, and the birefringence is their spread.", "Tensors have x along a and y in the plane of a and b, and a Born tensor is that of the atom at its site's listed position, with a row for each direction of the field. An element's sites are numbered in the structure's order.", "The structure's stability wasn't tested in HSE06.", "The values leave out spin–orbit coupling.", "The remaining notes are on the crystal's structure and ground state.", "The gap in r²SCAN+rVV10 is typically 20 to 30% too narrow, by our tests."], "values": {"electronic_permittivity": 4.96, "refractive_index": 2.23, "principal_refractive_indices": [2.207, 2.212, 2.263], "birefringence": 0.056, "reflectance_below_the_gap": 0.145, "electronic_polarisability_Å3_per_formula_unit": 29.2, "electronic_permittivity_tensor": [[4.91, 0, -0.06], [0, 4.87, 0], [-0.06, 0, 5.1]], "born_charges_e": [{"site": "Ba1", "mean": 2.53, "tensor": [[2.81, 0, -0.33], [0, 2.53, 0], [-0.05, 0, 2.24]]}, {"site": "Ba2", "mean": 2.89, "tensor": [[2.6, 0, 0.21], [0, 2.64, 0], [-0.09, 0, 3.41]]}, {"site": "Sn", "mean": 2.58, "tensor": [[2.61, 0, -0.04], [0, 2.38, 0], [-0.01, 0, 2.76]]}, {"site": "Se1", "mean": -2.03, "tensor": [[-2.45, 0, 0.53], [0, -1.61, 0], [0.7, 0, -2.03]]}, {"site": "Se2", "mean": -1.96, "tensor": [[-1.74, 0, -0.37], [0, -1.65, 0], [-0.55, 0, -2.51]]}, {"site": "S", "mean": -2.0, "tensor": [[-1.92, -0.08, 0], [0.07, -2.15, 0.04], [0, -0.04, -1.93]]}]}, "structure": {"cell": {"a": 7.283, "b": 6.977, "c": 8.894, "beta": 108.18}, "sites": [["Ba", "2e", 0.2187, 0.25, 0.0555], ["Ba", "2e", 0.2428, 0.25, 0.5591], ["Sn", "2e", 0.7717, 0.25, 0.197], ["Se", "2e", 0.587, 0.25, 0.3917], ["Se", "2e", 0.5947, 0.25, 0.906], ["S", "4f", 0.0025, 0.0096, 0.7434]], "relaxed_in": "r²SCAN+rVV10", "starting_structure": "a guess, made by putting other elements into another crystal's structure, and relaxing or resizing it with learned potentials"}, "ground_state": {"method": "r²SCAN+rVV10", "program": "dft", "energy_above_hull_meV_per_atom": 0, "magnetic_order": "none"}, "run_times": {"this_property": ["HSE06 single point (14 atoms, 18 k-points): 24 s on 16 vCPUs (AMD EPYC).", "HSE06 DFPT permittivity and Born charges with their ground state (14 atoms, 18 k-points, further k-points of its own for the field's response): 6.0 min on 32 vCPUs (AMD EPYC).", "Together these used 3.3 vCPU-hours."]}}